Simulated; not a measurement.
{"formula": "K2U2O7", "space_group": "P2_1/c", "property": "refractive index and optical absorption", "method": {"name": "r²SCAN by independent particles, moved to HSE06's gap, without excitons, local fields, phonons or spin–orbit coupling", "program": "dft", "known_error": "In our tests on 54 crystals with direct gaps over 1.2 eV, it missed the refractive index measured below the gap by 3% on average, while Abbe numbers were about a quarter too high, and absorption near the edge was often only half the measured."}, "notes": ["The onsets share the error of HSE06's gap. In our three tests on gaps that end in an empty f level, HSE06 without spin–orbit coupling lay 0 to 1.1 eV above the measured optical gap.", "The remaining notes are on the crystal's structure and ground state.", "Where empty 5f levels set the gap, that in r²SCAN can be far narrower than a hybrid functional's, and we haven't tested it against measurement.", "With spin–orbit coupling a gap in r²SCAN is usually too narrow, so it needn't be nearer the real one than the gap without."], "caution": "Some of these results are doubtful; see the notes after them.", "structure": {"cell": {"a": 7.02, "b": 8.006, "c": 6.972, "beta": 109.76}, "sites": [["K", "4e", 0.4941, 0.1191, 0.2287], ["U", "4e", 0.0064, 0.6228, 0.7776], ["O", "2a", 0, 0, 0], ["O", "4e", 0.0173, 0.6383, 0.1098], ["O", "4e", 0.2748, 0.1376, 0.8155], ["O", "4e", 0.2876, 0.6202, 0.8713]], "relaxed_in": "r²SCAN", "starting_structure": "a measured one from the Crystallography Open Database"}, "values": {"refractive_index_at_long_wavelengths": 1.92, "electronic_permittivity": 3.67, "refractive_index_at_589_nm": 1.97, "refractive_index_at_589_nm_by_polarisation": {"along b": 1.94, "nearly perpendicular to the bc plane": 1.98, "at 8° from c": 1.99}, "birefringence_at_long_wavelengths": 0.072, "birefringence_at_589_nm": 0.054, "abbe_number": 23, "onset_of_direct_absorption_at_1_per_μm_eV": 3.85, "onset_above_band_gap_eV": 0.24, "onset_of_direct_absorption_at_10_per_μm_eV": 4.22, "direct_absorption_at_589_nm_per_μm": 0, "efficiency_of_an_ideal_solar_cell_0.5_μm_thick_by_direct_absorption_percent": 0.3}, "ground_state": {"method": "r²SCAN", "program": "dft", "energy_above_hull_meV_per_atom": 0, "magnetic_order": "none"}, "notes_on_the_results": {"notes": ["Every transition is moved up by 1.55 eV, which makes the least direct gap 3.61 eV, as in HSE06. That is also its band gap.", "The transition across r²SCAN's least direct gap, at Γ, is forbidden or nearly so: its Kane energy 2|p|²/m is under 0.01 eV. The first transition at that point whose mean Kane energy is 1 eV or more lies 0.88 eV higher.", "Some polarisation reaches 1 per μm at 3.80 eV, and at 4.54 eV all of them do, a spread of 0.74 eV. The first polarisation lies along b and the last perpendicular to the bc plane, 90° apart.", "Up to 11 eV, the mean ε₂, smoothed, has peaks of 3.0 at 4.6 eV, 2.5 at 7.5 eV, 3.4 at 8.6 eV and 5.5 at 10.4 eV.", "With an empty 5f shell, the real absorption can begin far under HSE06's gap. UO₃'s begins about 1 eV under it (Wei et al., Chem. Sci. 16, 6744, 2025), and uranyl salts absorb from 2.5 eV (Skrodzki et al., Sci. Rep. 8, 11629, 2018), though our HSE06 gives UO₂F₂ a gap of 5.0 eV. If p, d or f levels of uranium form a band edge, spin–orbit coupling mixes them, which can brighten a weak or forbidden transition, though not one that parity forbids, and can shrink the spread between polarisations. r²SCAN misplaces the f levels of uranium, so the transitions from or to them are unreliable.", "Spin–orbit coupling, which is left out, narrows the least direct gap by 0.50 eV, and may move the onsets by as much. A solar cell's efficiency could be far from this one.", "The remaining notes are on the crystal's structure and ground state.", "Its volume ends 5% larger than in the measured structure from which it began, which is beyond the usual error.", "The crystal's relaxation began in space group P2_1 with 22 atoms in the primitive cell, and ended within 0.03 Å of the higher symmetry of space group P2_1/c."]}, "run_times": {"this_property": ["HSE06 single point with band energies (22 atoms, 36 k-points, bands at 7 k-points): 5.1 min on 16 vCPUs (AMD EPYC).", "r²SCAN single point with independent-particle optics, 2 runs (22 atoms, 48 k-points): 1.8 min (1 k-point for the optics, 82 empty bands) and 67 min (123 empty bands) on 4 vCPUs (AMD EPYC).", "Together these used 6.0 vCPU-hours."]}}